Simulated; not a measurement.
{"formula": "Na6SrI8", "space_group": "Fm-3m", "property": "Bader charges", "method": {"name": "r²SCAN+rVV10, with Bader's analysis of the density", "program": "our DFT code", "known_error": "In our tests on over 100 crystals, our DFT code's and VASP's mean charges of an element differed by 0.01 e in the median, and by about 0.3 e at most, in perchlorates, where our DFT code's match a calculation with all the electrons."}, "notes": ["A Bader charge is not an oxidation state: in a salt it's usually smaller, and in an alloy it also counts how the atoms share the space.", "Our own script averages the atoms' charges, and gives any maximum of the density on a bond between two like atoms of a non-metal or metalloid to those atoms.", "The values leave out spin–orbit coupling.", "The remaining notes are on the crystal's structure and ground state.", "The gap of a halide in r²SCAN+rVV10 is typically 25 to 35% too narrow, by our tests.", "With spin–orbit coupling a gap in r²SCAN+rVV10 is usually too narrow, so it needn't be nearer the real one than the gap without."], "values": {"mean_charges_e": {"Na": 0.87, "Sr": 1.53, "I": -0.84}, "mean_basin_volumes_Å3": {"Na": 10.3, "Sr": 19.9, "I": 55.7}}, "structure": {"cell": {"a": 12.84}, "sites": [["Na", "24d", 0, 0.25, 0.25], ["Sr", "4a", 0, 0, 0], ["I", "8c", 0.25, 0.25, 0.25], ["I", "24e", 0.2536, 0, 0]], "relaxed_in": "r²SCAN+rVV10", "starting_structure": "a calculated one from the Alexandria database"}, "ground_state": {"method": "r²SCAN+rVV10", "program": "our DFT code", "energy_above_hull_meV_per_atom": 7, "magnetic_order": "none"}, "run_times": {"this_property": ["Our DFT code, r²SCAN+rVV10 single point with Bader charges (15 atoms, 4×4×4 k-mesh): 29 s on 4 vCPUs (Intel Xeon)."]}}